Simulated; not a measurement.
{"formula": "PdPt2Cu5", "space_group": "I4/mmm", "property": "plasma frequency and Fermi velocity", "method": {"name": "r²SCAN", "program": "The DFT code and BoltzTraP2 26.3.1", "known_error": "In our tests on 28 metals, its plasma frequencies missed the measured ones by 13% in the median and were mostly too high, most of all in the magnets Fe and FeSn, at 1.7 and 2.6 times the measured."}, "notes": ["BoltzTraP2 interpolated the bands from 1183 irreducible k-points. The sums over the Fermi surface are at 300 K, without spin–orbit coupling. The plasma frequency is Drude's, unscreened. All electrons are taken to have one mean free path λ, which isn't calculated. Correlations that make electrons heavier are left out."], "structure": {"cell": {"a": 5.956, "c": 5.837}, "sites": [["Pd", "2a", 0, 0, 0], ["Pt", "4c", 0, 0.5, 0], ["Cu", "2b", 0, 0, 0.5], ["Cu", "8f", 0.25, 0.25, 0.25]], "relaxed_in": "r²SCAN", "starting_structure": "a calculated one from the Alexandria database"}, "values": {"plasma_frequency_eV": 5.51, "rms_fermi_velocity_1e5_m_per_s": 7.57, "resistivity_times_mean_free_path_1e-16_ohm_m2": 13.2, "lowest_plasma_frequency_eV": 5.42, "highest_plasma_frequency_eV": 5.56, "resistivity_times_mean_free_path_along_best_axis_1e-16_ohm_m2": 13.1, "resistivity_times_mean_free_path_along_worst_axis_1e-16_ohm_m2": 13.3}, "ground_state": {"method": "r²SCAN", "program": "dft", "energy_above_hull_meV_per_atom": 17, "magnetic_order": "none"}, "notes_on_the_results": {"notes": ["The plasma frequency is 5.56 eV in the ab plane and 5.42 along c, with a root mean square of 5.51. On their own k-mesh, these sums have 0.26 states per eV and atom at the Fermi level.", "The resistivity times λ is 13.1 × 10⁻¹⁶ Ω m² in the ab plane and 13.3 along c, with a harmonic mean of 13.2."]}, "run_times": {"this_property": ["r²SCAN single point with band energies, 2 runs (8 atoms, 8×8×8 k-mesh): 14 s (bands at 75 k-points) and 23 s (bands at 180 k-points) on 4 vCPUs (AMD EPYC).", "r²SCAN single point with band energies, 6 runs (8 atoms, 8×8×8 k-mesh): from 12 s (bands at 320 k-points) to 18 s (bands at 453 k-points) on 16 vCPUs (AMD EPYC), summing to 82 s.", "BoltzTraP2, band interpolation and Boltzmann transport, 4 runs (8 atoms, 13 bands): from 17 s (75 irreducible k-points) to 25 s (1,183 irreducible k-points) on 4 vCPUs (AMD EPYC), summing to 86 s.", "Together these used 30 vCPU-minutes."]}}